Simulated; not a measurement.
{"film": "amorphous In–Ga–Zn oxide (In:Ga:Zn = 1:3:6)", "defect": "an oxygen vacancy", "method": "Plane-wave PAW DFT in VASP 6.6.1, with the potentials In_d, Ga_d_GW, Zn, O and H, at 450 eV, in a periodic amorphous cell of about 72 metal atoms, made self-consistent at the one k-point (¼, ¼, ¼). Each run begins with a rough one in PBEsol, which in a charged cell gives a BRMIX warning, as it starts from neutral atoms. Every run is a single point at a structure that r²SCAN relaxed in our DFT code, in a cell that a learned potential had quenched. A defect's structure is a minimum from a search about one site. It needn't be the lowest there, nor its charge the stable one. The cell has one defect for about 100 O, and a uniform background cancels any charge. Its O are matched to the perfect film's by the least movement, which also names any vacant site, and a distance from the defect is from the nearest of that site and its H. r²SCAN and LAK are meta-GGAs, and HSE06 is a screened hybrid. A hyperfine coupling, as ESR or ENDOR sees it, is between the cell's one unpaired electron and a nucleus, with the atoms at rest, scalar relativity and no spin–orbit coupling. It has an isotropic (Fermi contact) part and a dipolar one, and its principal values include both. The core's polarisation is included for O, and left out for the metals. The nuclear g-factors are 5.586 for ¹H, −0.758 for ¹⁷O, 1.231 for ¹¹⁵In, 1.344 for ⁶⁹Ga and 0.350 for ⁶⁷Zn, from PySCF's table. An atom's spin is that within its own sphere, so the atoms' spins add up to less than one, and H's small sphere holds only about 37% of a neutral H atom's. The spread is the share of the atoms over which the spin lies, by the participation ratio of their spins' sizes. The pattern's standard deviation is that in field of all the ESR lines together, resolved splittings included, from the couplings of all the cell's In, Ga and H, taken as those isotopes, over all directions, at a g of 2 and in a much greater field. It isn't one line's width, and where one nucleus gives most of it, ESR may see separate lines. In, Ga and Zn count as bonded to O within 2.65, 2.35 and 2.5 Å, and to H within 2.45, 2.2 and 2.25, and H to O within 1.3.", "film's_making": "The film is modelled by 8 cubic, periodic and stoichiometric cells of 154 atoms, with no surface and no hydrogen of their own. A learned potential cooled each from a melt, at 10 K/ps from 1,900 to 700 K, at no pressure. r²SCAN relaxed the cells to zero pressure, though a cube keeps a shear stress of about 1 GPa, and aged them: it put a vacancy (neutral, and +2) or a proton at each O, or a hydride beside each metal atom, relaxed, undid that and relaxed again, and kept any form that was over 0.04 eV lower with no O–O or metal–metal bond. A wider search can still find lower ones. A sputtered or ALD film isn't made so, and its structure may differ.", "known_errors": "Such a form is almost never the stable one, and many sites have none. Of about 2,100, 99% lay over the mean of the two neighbouring charges in HSE06, and a neutral H atom by 1.7 to 3.2 eV. In eight small radicals in r²SCAN, each element's largest principal values were on average within 3% of those of PySCF with all electrons. In another, whose spin lies in a p orbital of O, r²SCAN's isotropic part there was 50% too large, and HSE06's 4%. At a Zn with spin in its d shell, the core's term that is left out can exceed the isotropic coupling. In six defects' cells in r²SCAN, four k-points moved the largest isotropic coupling by at most 3%, though in three the gap closed, so a larger cell, which wasn't tried, might not hold the electron so. LAK's and HSE06's values are at r²SCAN's structure, and would differ at their own. No second code has repeated a film.", "lab_check": "Against the largest principal values at ten nuclei, of interstitial Zn in ZnSe, H in CaF₂, muonium in MgO and the radicals ZnH, GaO and InO, HSE06's median miss was 5%, with eight within 30%, which passes our bars of 15% and three quarters. r²SCAN's was 5%, and LAK's 6%. But the only Ga and In among them, in GaO and InO, were 46 and 68% too small in HSE06, 30 and 44% in r²SCAN, and 10 and 12% in LAK. We found no measured coupling of a vacancy, or in a film.", "series": "Hyperfine couplings: oxygen vacancies in amorphous In–Ga–Zn oxide (In:Ga:Zn = 1:3:6)", "cell": {"name": "cell 4, site 107", "atoms_with_no_defect": "In7 Ga21 Zn42 O84", "side_Å": 12.47, "film's_density_g/cm³": 5.44}, "charge": "+1", "metals_about_the_vacant_site_in_the_perfect_film": "GaZn3", "atoms_within_4_Å_of_the_defect_or_described_below,_by_their_numbers_in_this_cell,_xyz_in_Å": "the vacant site: 0.00 0.00 0.00; Zn 34: -0.71 1.27 1.08; Zn 48: 0.88 1.55 -1.10; Zn 42: -1.24 -0.99 -1.65; O 84: 1.64 -1.16 1.34; O 138: -1.41 -0.55 2.12; O 134: 0.41 -2.05 -1.63; Ga 24: 1.25 -2.39 -0.03; O 130: -1.57 0.78 -2.20; O 117: 2.32 0.17 -1.61; Zn 33: -0.05 -1.89 2.25; O 98: 0.49 1.63 2.58; O 150: -2.42 -1.91 -0.28; Ga 10: -2.98 -0.54 1.02; Zn 39: 3.29 -0.59 0.01; O 76: -2.60 1.64 1.39; O 77: -0.07 -3.33 0.88; Zn 36: 1.59 -1.05 -2.96; O 151: 2.43 2.73 -0.64; In 1: 2.39 0.50 2.88; O 145: 3.55 1.11 1.17; O 71: 0.59 2.72 -2.73; Zn 50: -0.77 0.59 3.82; In 5: -0.50 1.44 -3.93", "electrons": "one more than O²⁻, OH⁻, H⁻ and H₂ need", "spin's_spread": {"r²SCAN": 0.049, "LAK": 0.048, "HSE06": 0.041}, "atom_with_the_most_spin_in_its_sphere": {"r²SCAN": "Zn 34", "LAK": "Zn 34", "HSE06": "Zn 34"}, "nuclei,_which_are_any_H_and_the_atoms_with_the_most_spin_or_contact_density": [{"nucleus": "⁶⁷Zn of atom 34", "neighbours": "O at 1.95, 1.96 and 2.20 Å; nearest metal Zn at 2.72 Å", "from_the_defect_Å": 1.81, "in_the_perfect_film": "O at 1.94, 2.00, 2.01 and 2.09 Å; nearest metal Zn at 2.80 Å", "moved_from_there_Å": 0.99, "spin_in_s,_p_and_d": {"r²SCAN": "0.079 0.065 0.004", "LAK": "0.081 0.067 0.002", "HSE06": "0.085 0.067 0.004"}, "isotropic_coupling_MHz": {"r²SCAN": 354, "LAK": 349, "HSE06": 373}, "principal_values_MHz": {"r²SCAN": [342, 346, 375], "LAK": [336, 340, 372], "HSE06": [361, 364, 396]}}, {"nucleus": "⁶⁷Zn of atom 48", "neighbours": "O at 2.00, 2.02 and 2.06 Å; nearest metal Zn at 2.72 Å", "from_the_defect_Å": 2.1, "in_the_perfect_film": "O at 1.92, 1.97, 2.01 and 2.15 Å; nearest metal Zn at 2.89 Å", "moved_from_there_Å": 0.28, "spin_in_s,_p_and_d": {"r²SCAN": "0.069 0.059 0.002", "LAK": "0.070 0.060 0.001", "HSE06": "0.076 0.060 0.002"}, "isotropic_coupling_MHz": {"r²SCAN": 309, "LAK": 299, "HSE06": 330}, "principal_values_MHz": {"r²SCAN": [298, 300, 330], "LAK": [287, 289, 320], "HSE06": [319, 320, 351]}}, {"nucleus": "¹⁷O of atom 130", "neighbours_(and_how_many_O_each_metal_has)": "Zn at 1.88 Å (4 O), Zn at 1.91 Å (4 O), In at 2.13 Å (5 O)", "from_the_defect_Å": 2.81, "in_the_perfect_film": "Zn at 1.90 Å (4 O), Zn at 1.92 Å (4 O), Zn at 2.14 Å (4 O), In at 2.15 Å (5 O)", "moved_from_there_Å": 1.05, "spin_in_s,_p_and_d": {"r²SCAN": "0.006 0.047 0.000", "LAK": "0.006 0.051 0.000", "HSE06": "0.006 0.042 0.000"}, "isotropic_coupling_MHz": {"r²SCAN": -51.8, "LAK": -53.4, "HSE06": -52.0}, "principal_values_MHz": {"r²SCAN": [-42.4, -42.7, -70.4], "LAK": [-44.1, -44.2, -71.8], "HSE06": [-43.2, -43.5, -69.3]}}, {"nucleus": "¹⁷O of atom 98", "neighbours_(and_how_many_O_each_metal_has)": "Ga at 1.94 Å (5 O), Zn at 1.95 Å (3 O), Zn at 2.05 Å (5 O), In at 2.23 Å (6 O)", "from_the_defect_Å": 3.09, "in_the_perfect_film": "Ga at 1.92 Å (5 O), Zn at 2.00 Å (4 O), Zn at 2.12 Å (6 O), In at 2.22 Å (6 O)", "moved_from_there_Å": 0.24, "spin_in_s,_p_and_d": {"r²SCAN": "0.004 0.044 0.000", "LAK": "0.004 0.048 0.000", "HSE06": "0.005 0.041 0.000"}, "isotropic_coupling_MHz": {"r²SCAN": -37.7, "LAK": -40.1, "HSE06": -37.6}, "principal_values_MHz": {"r²SCAN": [-28.9, -29.2, -55.0], "LAK": [-31.2, -31.4, -57.6], "HSE06": [-29.3, -29.6, -54.0]}}, {"nucleus": "¹¹⁵In of atom 5", "neighbours": "O at 2.07, 2.13, 2.14, 2.16 and 2.18 Å; nearest metal Ga at 3.06 Å", "from_the_defect_Å": 4.21, "in_the_perfect_film": "O at 2.06, 2.09, 2.15, 2.15 and 2.19 Å; nearest metal Zn at 2.96 Å", "moved_from_there_Å": 0.29, "spin_in_s,_p_and_d": {"r²SCAN": "0.001 0.000 0.001", "LAK": "0.001 -0.001 0.001", "HSE06": "0.001 0.000 0.000"}, "isotropic_coupling_MHz": {"r²SCAN": 36.2, "LAK": 22.3, "HSE06": 33.0}, "principal_values_MHz": {"r²SCAN": [35.3, 35.8, 37.4], "LAK": [21.5, 21.8, 23.6], "HSE06": [32.2, 32.7, 34.2]}}, {"nucleus": "⁶⁷Zn of atom 42", "neighbours": "O at 1.88, 1.96, 2.03 and 2.06 Å; nearest metal Zn at 2.80 Å", "from_the_defect_Å": 2.29, "in_the_perfect_film": "O at 1.92, 1.98, 2.00 and 2.00 Å; nearest metal Ga at 2.77 Å", "moved_from_there_Å": 0.27, "spin_in_s,_p_and_d": {"r²SCAN": "-0.001 -0.001 0.004", "LAK": "-0.002 -0.002 0.004", "HSE06": "-0.001 -0.001 0.003"}, "isotropic_coupling_MHz": {"r²SCAN": -4.5, "LAK": -6.6, "HSE06": -3.4}, "principal_values_MHz": {"r²SCAN": [-3.7, -4.4, -5.3], "LAK": [-5.8, -6.6, -7.4], "HSE06": [-2.6, -3.4, -4.2]}}], "ESR_pattern's_standard_deviation_mT": {"whole": {"r²SCAN": 4.3, "LAK": 2.8, "HSE06": 3.7}, "without_the_nucleus_that_adds_most": {"r²SCAN": 2.2, "LAK": 1.7, "HSE06": 1.4}}, "run_times": ["r²SCAN single point with spin, and hyperfine couplings, in VASP (153 atoms): 1,240 s on 16 vCPUs (Intel Xeon).", "LAK single point with spin, and hyperfine couplings, in VASP (153 atoms): 2,120 s on 16 vCPUs (Intel Xeon).", "HSE06 single point with spin, and hyperfine couplings, in VASP (153 atoms): 4,266 s on 32 vCPUs (AMD EPYC)."]}